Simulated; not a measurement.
{"material": "amorphous Sb₃₂Te₅₀Se₁₈", "nominal_atomic_percent": {"Sb": 32.0, "Se": 18.0, "Te": 50.0}, "how_its_cells_were_made": "A learned potential (a NEP) cooled 6 melts of about 100 atoms (starting temperature 1200 K) at 0.7 to 2.1 K/ps, under 0.3 GPa, and another, PET-MAD, annealed them. VASP, in r²SCAN+rVV10 without spin, then relaxed each glass's atoms and volume at 0 K. The melts were cooled under a load, which was chosen to bring six trial glasses near their measured densities. So fast a quench leaves more disorder than a real glass has, and the composition may really crystallise or unmix.", "remarks": ["Some of these results are doubtful; see the notes after them."], "cell": "Number 1 of 5. One cell's values scatter about the glass's.", "atoms_in_the_cell": {"Sb": 32, "Se": 18, "Te": 50}, "structure": {"method": "A learned potential's quench, last relaxed in r²SCAN+rVV10 by our DFT code.", "cubic_cell_side_angstrom": 15.003, "positions_angstrom": {"Sb": [[3.78, 4.98, 8.25], [13.7, 3.66, 14.19], [12.53, 0.05, 3.76], [1.07, 6.86, 4.19], [8.91, 11.33, 13.65], [9.77, 4.62, 0.39], [11.8, 4.06, 7.41], [8.05, 1.03, 14.52], [13.01, 3.94, 3.21], [4.96, 11.0, 0.01], [4.23, 0.25, 14.96], [5.81, 4.0, 1.2], [4.81, 1.61, 6.76], [6.91, 4.65, 12.17], [1.19, 2.54, 6.7], [3.93, 0.35, 10.6], [12.73, 7.32, 1.21], [9.84, 11.73, 9.21], [12.89, 11.76, 12.35], [3.46, 10.41, 3.77], [11.8, 11.81, 1.5], [10.98, 11.61, 5.58], [0.87, 11.36, 14.89], [1.21, 9.37, 7.24], [2.73, 7.83, 0.42], [11.09, 0.25, 7.45], [1.81, 11.86, 10.91], [5.23, 14.63, 3.49], [5.96, 11.81, 10.52], [14.35, 3.82, 10.37], [3.81, 12.84, 7.04], [7.9, 5.09, 7.86]], "Se": [[6.59, 14.18, 0.87], [13.76, 9.98, 14.06], [13.48, 2.26, 8.35], [4.45, 13.28, 12.18], [3.17, 14.93, 5.32], [10.98, 6.17, 2.66], [2.92, 7.87, 5.75], [4.92, 8.82, 1.43], [8.09, 2.72, 1.72], [14.6, 5.47, 1.71], [13.15, 2.24, 12.06], [5.78, 1.95, 13.59], [11.53, 10.3, 7.85], [3.98, 1.64, 2.15], [2.23, 2.81, 9.11], [5.93, 3.48, 8.71], [2.71, 9.95, 13.53], [3.38, 3.75, 5.73]], "Te": [[10.64, 9.95, 11.68], [8.58, 5.03, 5.01], [8.93, 13.51, 6.98], [1.92, 1.68, 13.24], [9.94, 7.18, 6.14], [13.81, 8.23, 5.99], [11.29, 13.37, 14.25], [10.14, 13.55, 3.03], [5.9, 14.45, 8.69], [10.03, 8.93, 14.77], [7.52, 11.32, 1.65], [14.35, 12.96, 2.26], [11.72, 2.45, 0.97], [0.19, 0.31, 0.85], [12.11, 5.57, 10.0], [14.75, 4.93, 6.17], [0.93, 9.19, 2.17], [3.05, 5.5, 2.46], [12.83, 9.88, 4.01], [5.67, 5.64, 3.53], [6.03, 7.99, 9.83], [12.0, 5.97, 13.73], [0.63, 5.93, 12.84], [12.18, 13.84, 9.92], [10.39, 0.42, 11.34], [8.45, 9.45, 5.41], [6.98, 1.47, 5.07], [13.62, 8.09, 9.91], [14.49, 11.08, 9.44], [3.17, 12.62, 1.95], [5.72, 11.79, 5.13], [8.04, 14.06, 11.76], [1.24, 7.17, 10.27], [13.19, 13.61, 6.14], [5.82, 7.03, 7.14], [2.79, 4.31, 13.47], [7.66, 10.16, 8.15], [6.5, 9.8, 12.58], [0.17, 1.95, 3.24], [3.82, 10.41, 9.13], [9.43, 3.34, 12.78], [9.66, 2.71, 8.83], [1.42, 11.62, 5.5], [8.4, 6.62, 10.7], [6.97, 6.16, 14.55], [0.37, 13.65, 13.07], [4.26, 6.15, 11.15], [1.7, 14.19, 9.27], [10.94, 2.09, 5.08], [8.6, 8.79, 2.24]]}}, "density": {"method": "The volume that VASP's r²SCAN+rVV10 gave after the learned potential's quench.", "known_error": "It was about 4% under the measured density in 32 chalcogenide glasses and films.", "g_per_cm3": 5.75}, "thermal_conductivity": {"method": "Calculated by the harmonic theory of Allen and Feldman, in r²SCAN+rVV10 without spin, by our plane-wave PAW DFT code. That relaxed the cell's atoms again at its volume, to 0.003 eV/Å, and found its force constants by perturbation theory, at 300 eV and Γ. They were interpolated to 4×4×4 wavevectors. The long-ranged forces of the Born charges are left out in this cell, where the filled and empty levels at that k-point, which may be a defect's, lie within 0.5 eV, and the levels there are smeared by 0.05 eV. A mode's diffusivity sums its couplings to the others by the heat flux, and we gave that sum's delta function a Gaussian's standard deviation of 0.29 meV, which is four spacings of the lower half of the modes. The modes have Bose–Einstein statistics, and the structure is frozen at every temperature. Anharmonicity, the long free paths of sound waves, any electrons' heat and a film's interfaces are left out.", "known_error": "It usually reads low, and it failed its check on changes. For about 35 chalcogenide glasses and films at room temperature, it gave a median of about 0.75 of the measured value, and 0.6 to 1.15 for eight in ten. Most bulk selenides read about 0.7, as did Ge₂Sb₂Te₅, the best-measured film, while one laboratory's films and two Te-rich glasses mostly read high. It followed the changes among bulk Ge–Ga–Se glasses, but among like tellurides it did worse than assuming none. Other temperatures are unchecked, and many such glasses soften or crystallise below 600 K.", "at_300_k_w_per_m_k": 0.181, "along_x_y_and_z_at_300_k_w_per_m_k": [0.175, 0.175, 0.192], "by_temperature_w_per_m_k": {"100 K": 0.167, "150 K": 0.175, "200 K": 0.178, "250 K": 0.18, "300 K": 0.181, "400 K": 0.182, "500 K": 0.182, "600 K": 0.182}}, "notes_on_the_results": {"remarks": ["1 of the 6 melts showed Bragg peaks at first, and ended amorphous only when cooled again, faster.", "1 of the 6 melts ended with crystallites or stacked layers, and is left out."]}, "run_times": ["r²SCAN+rVV10 relaxation, perturbation theory and Allen–Feldman sums in our DFT code (100 atoms): 3,384 s on 16 vCPUs (AMD EPYC)."]}